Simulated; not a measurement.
{"formula": "BiNiO3", "space_group": "R3", "property": "relaxed structure and formation energy", "method": {"name": "r²SCAN+U (U = 2.4 eV on Ni)", "program": "dft", "known_error": "On oxides and halides with a U in our tests, it missed measured formation enthalpies by 0.03 eV per atom and volumes by 1% on average. Its competing phases and elements may have used any of our builds. Put on one zero, their energies agreed within 0.13 meV per atom in nine of ten, but about one magnetic run in fifty ended in another state."}, "notes": ["DFT took every step of the relaxation. No distortion of lower symmetry was looked for, except any that an order of spins or orbitals brings, so the crystal may be unstable against one.", "The values with spin–orbit coupling rest on a further run, with no atom moved and the spins started along c. All the others leave it out. In our tests on four compounds of Pb, formation energies lay 0.12 eV per atom below measured enthalpies on average without the coupling, and 0.03 below with it.", "The hull is built from a list of measured and predicted phases of these elements, in the same method. Most of those were relaxed by a learned potential and then loosely by DFT, which in a few left the potential's cell as it was.", "The energies of the metals with a U, and of O₂, F₂ and Cl₂, each have a shift that is fitted to measured formation enthalpies.", "A label such as Bi1 counts that element's sites, in the structure's order.", "The crystal's structure is within 0.1 Å of space group R3c.", "The formation energy is relative to rhombohedral Bi, Ni's fitted energy and O₂'s fitted energy.", "r²SCAN+U can choose the wrong magnetic order, or give one to a crystal that really has none."], "caution": "Some of these results are doubtful; see the notes after them.", "values": {"formation_energy_eV_per_atom": -1.138, "energy_above_hull_meV_per_atom": 75, "band_gap_eV": 0.0, "states_at_fermi_level_per_eV_per_atom": 0.15, "unenhanced_sommerfeld_coefficient_mJ_per_K2_per_mol_of_atoms": 0.36, "density_g_per_cm3": 9.05, "volume_Å3_per_atom": 11.58, "magnetic_order": "ferromagnetic", "kind_of_order_is_decided_in_this_method": false, "net_moment_μB_per_formula_unit": 1.0, "formation_energy_with_spin_orbit_eV_per_atom": -1.043, "band_gap_with_spin_orbit_eV": 0.0, "states_at_fermi_level_with_spin_orbit_per_eV_per_atom": 0.16, "dimensions_of_bonding": 3, "is_polar": true, "nearest_neighbours_Å": {"Ni–O": 1.94, "Bi–O": 2.33}, "neighbours": {"Bi1": "6 O (3 at 2.33 and 3 at 2.42 Å)", "Bi2": "6 O (3 at 2.33 and 3 at 2.43 Å)", "Ni1": "6 O (3 at 1.98 and 3 at 2.03 Å) [NiO₆ octahedron, angles 84 to 98°]", "Ni2": "6 O (3 at 1.94 and 3 at 1.95 Å) [NiO₆ octahedron, angles 85 to 97°]", "O1": "2 Ni at 1.94 and 2.03 Å (157° apart) and 2 Bi at 2.33 and 2.43 Å", "O2": "2 Ni at 1.95 and 1.98 Å (156° apart) and 2 Bi at 2.33 and 2.42 Å"}, "shortest_distances_of_other_pairs_Å": {"Bi–Ni": 2.99, "Ni–Ni": 3.84, "Bi–Bi": 3.86}, "lowest_mixture_of_other_formulas": [{"formula": "Ni7O8", "space_group": "Fm-3m", "share_of_atoms": 0.429, "formation_energy_eV_per_atom": -1.166, "structure_is_from": "our own calculations"}, {"formula": "Bi4O7", "space_group": "P-1", "share_of_atoms": 0.314, "formation_energy_eV_per_atom": -1.291, "structure_is_from": "the Materials Project"}, {"formula": "BiO2", "space_group": "C2/c", "share_of_atoms": 0.257, "formation_energy_eV_per_atom": -1.199, "structure_is_from": "the Materials Project"}], "energy_above_that_mixture_meV_per_atom": 75, "lower_form_from_a_second_start": {"space_group": "R3", "cell": {"a": 5.439, "c": 14.418}, "sites": [["Bi", "3a", 0, 0, 0], ["Bi", "3a", 0, 0, 0.5134], ["Ni", "3a", 0, 0, 0.2148], ["Ni", "3a", 0, 0, 0.7184], ["O", "9b", 0.0343, 0.6861, 0.7891], ["O", "9b", 0.0787, 0.356, 0.2842]]}}, "measured": ["Measured on BiNiO3 (triclinic distorted perovskite, P-1): band gap 1.1 eV (powder, soft X-ray emission and absorption)."], "structure": {"cell": {"a": 5.478, "c": 13.364}, "sites": [["Bi", "3a", 0, 0, 0], ["Bi", "3a", 0, 0, 0.4988], ["Ni", "3a", 0, 0, 0.2258], ["Ni", "3a", 0, 0, 0.7226], ["O", "9b", 0.1079, 0.7627, 0.7962], ["O", "9b", 0.1117, 0.3565, 0.298]], "relaxed_in": "r²SCAN+U (U = 2.4 eV on Ni)", "before_relaxation": {"source": "a calculated one from the Materials Project", "space_group": "R3", "cell": {"a": 5.452, "c": 13.23}, "sites": [["Bi", "3a", 0, 0, 0], ["Bi", "3a", 0, 0, 0.4981], ["Ni", "3a", 0, 0, 0.2295], ["Ni", "3a", 0, 0, 0.7243], ["O", "9b", 0.1073, 0.7657, 0.7982], ["O", "9b", 0.1132, 0.3583, 0.3007]]}}, "notes_on_the_results": {"notes": ["The states at the Fermi level are averaged over about 0.1 eV. Its bands overlap so little that this average may be what gives it most of them, so they and the Sommerfeld coefficient are only rough.", "A second start reached a lower form with another magnetic state, so the kind of order isn't decided.", "Through its 6 O, each Bi shares a face with 1 Ni, edges with 3 Ni, and corners with 6 Bi (Bi–O–Bi 108 to 109°) and 3 Ni. Through its 6 O, each Ni shares a face with 1 Bi, edges with 3 Bi, and corners with 3 Bi and 6 Ni (Ni–O–Ni 156 to 157°).", "Started from a learned potential's guess instead, DFT relaxes the crystal into another form, with space group R3 and 12.31 Å³ per atom, which is 38 meV per atom lower. That form is ferrimagnetic, with moments of up to 1.67 μB within atomic spheres.", "Neighbours in that form: Bi1 has 6 O (3 at 2.29 and 3 at 2.44 Å) [BiO₆ octahedron, angles 73 to 111°]. Bi2 has 6 O (3 at 2.13 and 3 at 2.16 Å) [BiO₆ octahedron, angles 77 to 106°]. Ni1 has 6 O (3 at 2.03 and 3 at 2.14 Å) [NiO₆ octahedron, angles 83 to 98°]. Ni2 has 6 O (3 at 2.08 and 3 at 2.13 Å) [NiO₆ octahedron, angles 79 to 98°]. O1 has 2 Ni at 2.08 and 2.14 Å and 2 Bi at 2.13 and 2.44 Å. O2 has 2 Ni at 2.03 and 2.13 Å and 2 Bi at 2.16 and 2.29 Å. The shortest Bi–Ni distance is 2.96 Å, Bi–Bi 3.84 Å and Ni–Ni 3.92 Å.", "The other values and the later notes are of the crystal, and not of that form.", "Another structure of this formula, one from the Materials Project in space group P2_1/m, lies 42 meV per atom below the crystal. That structure has a formation energy of −1.181 eV per atom and 11.6 Å³ per atom, and is listed with 20 atoms in its primitive cell. On its own mesh of k-points, that structure's gap is 0.8 eV in r²SCAN+U (a full calculation may find another magnetic order, and a gap that differs by about 1 eV).", "The Ni ions lie on a symmetry axis and, by a rough count from the net moment, may have their d level partly filled, and no run started from a Jahn–Teller distortion that alternates from ion to ion. So r²SCAN+U could have missed a gap that needs such a distortion, or an order of the orbitals or charges.", "Occupations of the d shells' natural orbitals, out of 1 for each spin, with U = 2.4 eV on Ni: Ni1, majority 1.00 × 2, 0.99, 0.91 × 2 and minority 1.00 × 3, 0.19 × 2; Ni2, majority 1.00 × 3, 0.80 × 2 and minority 1.00 × 3, 0.28 × 2.", "The electrons with a U may settle in several states, and this is the lowest that a search found in this cell.", "It has no gap, as the valence and conduction bands overlap, by at least 0.17 eV.", "With spin–orbit coupling it has no gap, as the valence and conduction bands, of both spins together, overlap by at least 0.17 eV. Without it there is none, as they overlap by at least 0.17 eV. The two overlaps come from different k-points, so a change in them needn't all be the coupling's.", "The crystal comes out as a metal with its U, which suits insulators: a U favours moments, and an order of charges or orbitals that would open a gap can be missed."]}, "run_times": {"relaxation_and_ground_state": ["r²SCAN+U single point, 21 runs (spin-polarised): from 5 s (10 atoms, 50 k-points, light settings) to 56 s (10 atoms, 6×6×6 k-mesh, light settings) on 4 vCPUs, summing to 6.9 min.", "r²SCAN+U single point, 4 runs (spin-polarised): from 15 s (10 atoms, 7×7×7 k-mesh) to 32 s (20 atoms, 108 k-points, light settings) on 16 vCPUs, summing to 87 s.", "r²SCAN+U relaxation, 3 runs (10 atoms, spin-polarised): from 24 s (5×5×5 k-mesh, 6 steps) to 27 s (98 k-points, 7 steps) on 4 vCPUs, summing to 77 s.", "r²SCAN+U relaxation, 5 runs (spin-polarised): from 13 s (10 atoms, 162 k-points, 2 steps) to 3.1 min (20 atoms, 500 k-points, 2 steps) on 16 vCPUs, summing to 5.9 min.", "r²SCAN+U search for the lowest filling of the orbitals, 3 runs (10 atoms, 3×3×3 k-mesh, spin-polarised, light settings): 8 to 42 s each on 4 vCPUs, summing to 68 s.", "r²SCAN+U single point, 8 runs (light settings): from 8 s (10 atoms, 98 k-points) to 15 s (20 atoms, 49 k-points, spin-polarised) on 4 vCPUs (AMD EPYC), summing to 96 s.", "r²SCAN+U single point, 7 runs (spin-polarised, light settings): from 9 s (20 atoms, 108 k-points) to 1.7 min (40 atoms, 128 k-points) on 16 vCPUs (AMD EPYC), summing to 2.9 min.", "r²SCAN+U single point (10 atoms, 6×6×6 k-mesh, spin-polarised, light settings): 2.5 min on 4 vCPUs (AMD EPYC).", "r²SCAN+U relaxation, with its SCF unconverged (20 atoms, 180 k-points, spin-polarised): 6.3 min on 16 vCPUs (Intel Xeon).", "r²SCAN+U relaxation (20 atoms, 180 k-points, spin-polarised, 12 steps): 17 min on 32 vCPUs (AMD EPYC).", "r²SCAN+U single point with band energies, 5 runs (10 atoms, 10×10×10 k-mesh, spin-polarised): from 58 s (bands at 82 k-points) to 2.5 min (bands at 294 k-points) on 4 vCPUs (Intel Xeon), summing to 7.5 min.", "r²SCAN+U single point with band energies, 2 runs (10 atoms, 10×10×10 k-mesh, spin-polarised): 5 s (bands at 586 k-points) and 5 s (bands at 585 k-points) on one H100 GPU.", "r²SCAN+U single point with density of states (10 atoms, 162 k-points, 1,296-point k-mesh for the density of states, spin-polarised): 28 s on 4 vCPUs (AMD EPYC 9R45).", "r²SCAN+U+SOC single point with density of states (10 atoms, 162 k-points, 1,296-point k-mesh for the density of states): 2.0 min on 16 vCPUs (AMD EPYC).", "r²SCAN+U+SOC single point with band energies (10 atoms, 162 k-points, bands at 17 k-points): 67 s on 16 vCPUs (AMD EPYC).", "Together these used 16 vCPU-hours and 10 s of an H100."]}}